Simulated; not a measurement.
{"formula": "Sc6RhPd2", "space_group": "Immm", "property": "magnetic ground state among collinear orders", "method": {"name": "r²SCAN", "program": "dft", "known_error": "On metals with no moment on V to Ni or in an f shell in our tests, it told rightly whether a magnet has a net moment or is an antiferromagnet in 4 of 7, gave moments to 7 of 18 that have no magnetic order, and made weak magnets' moments several times too large. Its competing phases and elements may have used any of our builds. Put on one zero, their energies agreed within 0.13 meV per atom in nine of ten, but about one magnetic run in fifty ended in another state."}, "notes": ["The moments are spins alone, and a site's is that within a sphere whose radius is about 0.4 of its atom's shortest bond.", "A label such as Sc3 counts that element's sites, in the structure's order.", "The polarisation is averaged over about 0.1 eV."], "caution": "Some of these results are doubtful; see the notes after them.", "structure": {"cell": {"a": 8.732, "b": 9.027, "c": 9.185}, "sites": [["Sc", "8l", 0, 0.3313, 0.2836], ["Sc", "8m", 0.1754, 0, 0.2627], ["Sc", "8n", 0.1878, 0.2576, 0], ["Rh", "2a", 0, 0, 0], ["Rh", "2d", 0.5, 0, 0.5], ["Pd", "4e", 0.3432, 0, 0], ["Pd", "4h", 0, 0.1418, 0.5]], "relaxed_in": "r²SCAN", "starting_structure": "a calculated one from the Alexandria database"}, "values": {"magnetic_order": "ferromagnetic", "kind_of_order_is_decided_in_this_method": false, "net_moment_μB_per_formula_unit": 0.29, "magnetisation_T": 0.019, "site_moments_μB": {"Sc3": 0.05, "Rh2": -0.06}, "spin_polarisation_at_fermi_level_percent": 6, "list_of_orders": [{"order": "parallel spins", "energy_meV_per_magnetic_atom": 0}, {"order": "no moments", "energy_meV_per_magnetic_atom": 3.4}]}, "ground_state": {"method": "r²SCAN", "program": "dft", "energy_above_hull_meV_per_atom": 65}, "notes_on_the_results": {"notes": ["By their coarse meshes of k-points, the list's energies can be several meV off.", "The magnetic order is undecided, since the lowest states are too close to rank with confidence. The values are for one of them. DFT often gives a metal weak moments that the real one lacks, so this one's may not be real.", "This is the lowest state found from 11 collinear starts. The list's distances and energies, per magnetic atom, are from rougher runs with fewer k-points, on the structure relaxed from parallel spins. With the two compared states relaxed and with the full k-points, the best other state lies 1.5 meV per magnetic atom higher. The atoms that count as magnetic here are 1/3 of the Sc and half of the Rh."]}}